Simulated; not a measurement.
{"formula": "YTiP", "space_group": "P4/nmm", "property": "electric field gradients and quadrupole couplings", "method": {"name": "r²SCAN", "program": "dft", "known_error": "In our tests on 74 crystals, none a known magnet or with a U, 83 quadrupole couplings lay typically 10% from the measured ones, but small ones can be far off, and in four salts with nearly degenerate d orbitals Fe's Mössbauer splittings were mostly 1.6 to 3 times too large."}, "notes": ["The gradients are for atoms at rest. Vzz is the tensor's principal value of largest size. A coupling is the size of eQVzz/h, for the isotope's tabulated quadrupole moment Q (Stone, IAEA, INDC(NDS)-0833, 2021).", "The gradients are those of the magnetic state, whose order, uneven filling of the orbitals or slight distortion can give a site a gradient or an asymmetry that the structure's symmetry forbids. Where it makes a site's atoms differ, the largest is given. An NQR line leaves out the hyperfine field of that order, which would split it.", "The remaining notes are on the crystal's structure and ground state.", "r²SCAN can give a metal moments that are too large, or that the real one lacks, and can choose the wrong order."], "caution": "Some of these results are doubtful; see the notes after them.", "values": {"sites": {"Y": {"Vzz_1e21_V_per_m2": -2.82, "asymmetry": 0.0}, "Ti": {"Vzz_1e21_V_per_m2": 1.34, "asymmetry": 0.0, "Vzz_axis": "along c", "isotope": "49Ti", "quadrupole_coupling_size_MHz": 8.03, "highest_NQR_line_MHz": 1.72}, "P": {"Vzz_1e21_V_per_m2": 1.19, "asymmetry": 0.0}}}, "structure": {"origin_choice": 2, "cell": {"a": 3.87, "c": 7.587}, "sites": [["Y", "2c", 0.25, 0.25, 0.3528], ["Ti", "2a", 0.75, 0.25, 0], ["P", "2c", 0.25, 0.25, 0.768]], "relaxed_in": "r²SCAN", "starting_structure": "a calculated one from the Open Quantum Materials Database"}, "ground_state": {"method": "r²SCAN", "program": "dft", "energy_above_hull_meV_per_atom": 20, "magnetic_order": "ferromagnetic"}, "notes_on_the_results": {"notes": ["At Y and P, a coarser mesh of k-points may change the gradient by up to a quarter, or by 0.04 × 10²¹ V/m² where it is small."]}, "run_times": {"this_property": ["r²SCAN single point with electric field gradients, 2 runs (6 atoms, spin-polarised): 44 s (1,620 k-points) and 51 s (3,388 k-points) on 16 vCPUs (AMD EPYC)."]}}